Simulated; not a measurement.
{"formula": "Cs2AgF4", "space_group": "Cmce", "property": "band gap", "method": {"name": "HSE06, without phonons or spin–orbit coupling", "program": "dft", "known_error": "We have no test on such magnets, and in our tests on 44 magnetic insulators of 3d metals HSE06 missed the measured gap by 0.7 eV on average."}, "notes": ["The least direct gap is taken within one spin.", "HSE06's band edges were sought on its k-mesh, at points where the ground state's bands lie at or near their edges, and where its own levels pointed to a narrower gap. So a place that symmetry doesn't fix is usually taken from those bands, and is only rough.", "Coordinates of k are in the reciprocal axes of the conventional cell.", "The remaining notes are on the crystal's structure and ground state.", "r²SCAN can choose the wrong magnetic order, or give one to a crystal that really has none."], "caution": "The crystal's structure or ground state is in some doubt; see the notes after the results.", "structure": {"cell": {"a": 14.309, "b": 6.45, "c": 6.45}, "sites": [["Cs", "8d", 0.3571, 0, 0], ["Ag", "4a", 0, 0, 0], ["F", "8d", 0.1491, 0, 0], ["F", "8f", 0, 0.2307, 0.2307]], "relaxed_in": "r²SCAN", "starting_structure": "a calculated one from the Materials Project"}, "values": {"band_gap_eV": 2.42, "gap_type": "between opposite spins", "valence_top_at": "Γ", "conduction_bottom_at": "zone-boundary point k = (1, 0, 0.5)", "least_direct_gap_eV": 2.88, "least_direct_gap_at": "near k = (0.5, 0.17, 0.17)", "sizes_of_the_largest_moments_within_atomic_spheres_μB": {"Ag": 0.61}}, "measured": ["Measured on Cs2AgF4 (phase not stated): optical gap 2.2 eV (optical absorption).", "Measured on Cs2AgF4 (phase not stated): optical gap 2.2 eV (charge-transfer absorption, optical absorption)."], "ground_state": {"method": "r²SCAN", "program": "dft", "energy_above_hull_meV_per_atom": 0, "band_gap_eV": 0.76, "magnetic_order": "ferromagnetic", "kind_of_order_is_decided_in_this_method": false}, "notes_on_the_results": {"notes": ["The valence top is in the majority spin, and the conduction bottom in the other.", "The remaining notes are on the crystal's structure and ground state.", "The magnetic order is undecided, since the lowest states are too close to rank with confidence."]}, "run_times": {"this_property": ["HSE06 single point with band energies (14 atoms, 36 k-points, bands at 6 k-points, spin-polarised): 93 s on 16 vCPUs (Intel Xeon)."]}}